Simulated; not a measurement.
{"formula": "InTe", "space_group": "Fm-3m", "property": "the optical frequencies, with the atoms that move in each", "method": {"name": "lattice dynamics at Γ, starting from the crystal as relaxed in AM05", "program": "VASP 6.6.1", "run_in": "AM05", "as_run": ["VASP calculated the vibrations at Γ from displacements in AM05, for the relaxed crystal."], "in_general": "The harmonic frequencies at the zone centre of the primitive cell are calculated in the ground state's own method and magnetic order, for a metal or an insulator. They leave out the longitudinal shift, anharmonicity and the rest of the zone, so they can't show that a crystal is stable. Against 15 or more crystals' measurements, r²SCAN's and HSE06's highest frequency was typically 2 or 3% off, more if soft. Our DFT code gives the force constants, or VASP the forces on displaced atoms, from which our own scripts take them. The scripts impose the crystal's symmetry and the acoustic sum rule, and find the modes."}, "notes": ["VASP calculated the vibrations at Γ from displacements in AM05, for the relaxed crystal."], "values": {"lowest_optical_vibration_at_Γ_in_cm⁻¹": 87, "highest_vibration_at_Γ_without_the_longitudinal_shift_in_cm⁻¹": 87}, "structure": {"cell": {"a": 6.171}, "sites": [["In", "4a", 0, 0, 0], ["Te", "4b", 0.5, 0.5, 0.5]], "relaxed_in": "AM05", "starting_structure": "a measured one from the Crystallography Open Database"}, "notes_on_the_results": {"notes": ["Optical vibrations at Γ in cm⁻¹: 87 (×3). Its kinetic energy is 53% In and 47% Te.", "Each element's frequency in cm⁻¹, if one of its atoms moved in every primitive cell, all in step, with the other atoms held, as a root mean square over sites and directions: In 63 and Te 60. The root mean square of all the frequencies at Γ, with the three acoustic ones as zero, is 61 cm⁻¹."]}, "run_times": {"this_calculation": ["VASP, AM05 forces in one displaced cell for Γ phonons, 2 runs (2 atoms, 15×15×15 k-mesh): 31 to 51 s each on 16 vCPUs."]}}